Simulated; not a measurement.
{"formula": "CaZnGe2O6", "space_group": "C2/c", "property": "point defect", "of": {"defect": "Zn on Ca's site"}, "method": {"name": "HSE06 supercell at one k-point, with the atoms held where r²SCAN left them after a search in PBEsol, and corrected for its size", "program": "VASP 6.6.1, with our DFT code for the band gap and the permittivities, and pydefect 0.10.1 for the correction"}, "notes": ["Charges from +2 to −2 were calculated, in a supercell of 80 atoms whose images lie 10.2 Å apart. There, at one mean-value k-point, away from Γ, VASP relaxed 15 defect structures with PBEsol, and then, with r²SCAN, the best at each charge that the defect held. A relaxation stops, often at its first step in the second functional, once it is predicted to gain under 4 meV more in the first or 8 meV in the second, and that gain is counted. One that runs out of steps may have up to 50 meV left. The size correction (after Kumagai and Oba) uses a static permittivity of 9.9 to 10.4 by axis.", "An electron that might trap itself beside it wasn't sought.", "The remaining notes are on the crystal's structure and ground state.", "The gap in r²SCAN is typically 20 to 30% too narrow, by our tests."], "caution": "Some of these results are doubtful; see the notes after them.", "values": {"stable_charges": null, "transition_levels": null}, "structure": {"cell": {"a": 10.173, "b": 8.958, "c": 5.434, "beta": 105.26}, "sites": [["Ca", "4e", 0, 0.1956, 0.25], ["Zn", "4e", 0, 0.5916, 0.25], ["Ge", "8f", 0.2157, 0.0986, 0.7732], ["O", "8f", 0.1085, 0.4076, 0.1343], ["O", "8f", 0.1372, 0.2631, 0.6564], ["O", "8f", 0.1413, 0.0294, 0.0153]], "relaxed_in": "r²SCAN", "starting_structure": "a measured one from the Crystallography Open Database"}, "ground_state": {"method": "r²SCAN", "program": "our DFT code", "energy_above_hull_meV_per_atom": 10, "magnetic_order": "none"}, "notes_on_the_results": {"notes": ["VASP then ran HSE06 on two of the defect's structures and on the perfect cell, with the atoms held. Those are the states that were stable in r²SCAN or might become so, and the hybrid hasn't tested any other charge. The valence-band top is the perfect cell's highest level, moved by r²SCAN's step from its k-point to the true top, and the gap of 4.5 eV is HSE06's by our DFT code.", "Its levels in HSE06 aren't settled, since the study in r²SCAN, with self-interaction taken out, traps a hole on it, and the hybrid binds it less than that study does, and by under 0.6 eV if at all, on a structure from that study.", "Counting from the valence-band top, the study from r²SCAN's energies, in the same gap, has (+1/0) at 0.51 eV. That study's energy at a charge of +1 isn't plain r²SCAN's, whose self-interaction tends to spread a carrier. The trapped hole's energy is taken from its orbital, as calculated in the same structure without that carrier. Not all of that study's levels are settled.", "These further numbers aren't settled. By HSE06's own states, at +1 and 0, (+1/0) lies 0.26 eV above the valence-band top."], "on_the_method": {"known_error": "This sort of defect wasn't checked systematically, but donors' levels deeper than 0.1 eV were 0.3 eV from measured ones on average, and anion vacancies' 0.5 eV."}}, "run_times": {"this_property": ["Our DFT code, r²SCAN single point (20 atoms, 45 k-points): 20 s on 4 vCPUs (Intel Xeon Platinum 8488C).", "Our DFT code, HSE06 single point with band energies (20 atoms, 30 k-points, bands at 1 k-point): 74 s on 16 vCPUs (Intel Xeon).", "Our DFT code, r²SCAN single point with band energies (20 atoms, 90 k-points, bands at 4 k-points): 11 s on 4 vCPUs (AMD EPYC).", "Our DFT code, r²SCAN DFPT Γ-point phonons, permittivity and Born charges with their ground state (20 atoms, 45 k-points, further k-points of its own for the field's response): 44 s on 16 vCPUs (AMD EPYC).", "pydefect, finite-size charge corrections, 21 runs: 1 to 6 s each on 4 vCPUs (AMD EPYC), summing to 61 s.", "Its runs, timed or not, include those on the perfect crystal, and the semilocal search for the defect's structures."]}}